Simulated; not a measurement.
{"formula": "As4Se3", "space_group": "R-3m", "property": "band gap", "method": {"name": "HSE06, without phonons or spin–orbit coupling", "program": "dft", "known_error": "In our tests HSE06 closed several narrow gaps, of up to 0.3 eV, and an optical one of 0.75 eV. A zero can also be false where the real crystal has a lower symmetry."}, "notes": ["The calculation keeps the crystal's symmetry, so it could miss a gap that needs orbitals or charges to order, or atoms to pair."], "caution": "The crystal's structure or ground state is in some doubt; see the notes after the results.", "structure": {"cell": {"a": 3.752, "c": 39.502}, "sites": [["As", "6c", 0, 0, 0.1501], ["As", "6c", 0, 0, 0.2891], ["Se", "3a", 0, 0, 0], ["Se", "6c", 0, 0, 0.4146]], "relaxed_in": "r²SCAN+rVV10", "starting_structure": "a calculated one from the Alexandria database"}, "values": {"band_gap_eV": 0.0}, "ground_state": {"method": "r²SCAN+rVV10", "program": "dft", "energy_above_hull_meV_per_atom": 34, "band_gap_eV": 0.0, "magnetic_order": "none"}, "notes_on_the_results": {"notes": ["The bands touch, cross or nearly do, so any gap is under 0.05 eV.", "The band edges aren't followed once the gap has closed, so how far the bands overlap or have crossed is unknown.", "The remaining notes are on the crystal's structure and ground state.", "Another structure of this formula, one from the Materials Project in space group Pnma, made of separate As₄Se₃ molecules, lies 14 meV per atom below the crystal.", "The ground state's bands, in r²SCAN+rVV10, touch or overlap only slightly, and that functional can close a real gap."]}, "run_times": {"this_property": ["HSE06 single point with band energies, 5 runs (7 atoms, 98 k-points): from 17 s to 38 s (both of those: bands at 11 k-points) on 16 vCPUs (AMD EPYC), summing to 2.2 min."]}}